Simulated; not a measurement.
{"formula": "RbVP2S7", "space_group": "C2", "property": "infrared spectrum", "method": {"name": "r²SCAN+rVV10, from the harmonic vibrations at Γ and the Born charges, with those charges from Berry phases, and with the electronic permittivity in HSE06", "program": "dft", "known_error": "In our tests of r²SCAN on 200 measured infrared and Raman lines of 41 crystals, half of the frequencies were within 1.6% and nine in ten within 7%, soft ones worst, but no intensity was compared with a measurement; none of those tests was on a magnet."}, "notes": ["In our tests HSE06's electronic permittivity was 5% below the measured one in MnO, and 7 to 25% below PBEsol+U's in four oxides.", "By symmetry, the optical modes are 14A + 16B, seen in both Raman and infrared spectra.", "Only a few kinds of bond are examined in naming a mode's motion, so it may also stretch others.", "The lines are at their harmonic, transverse frequencies. Stability away from Γ wasn't calculated. Intensities are areas, averaged over directions and for a mole of the formula as it's written. A relative one has the largest as 100. Brackets give the direction of the field that is absorbed. Only the main shares of the kinetic energy are given.", "The remaining notes are on the crystal's structure and ground state.", "Without a U, the gap in r²SCAN+rVV10 of a compound with moments on an open d shell can be several times too narrow.", "r²SCAN+rVV10 can choose the wrong magnetic order, or give one to a crystal that really has none."], "structure": {"cell": {"a": 8.589, "b": 9.572, "c": 6.431, "beta": 97.83}, "sites": [["Rb", "2a", 0, 0, 0], ["V", "2b", 0, 0.3837, 0.5], ["P", "4c", 0.198, 0.7398, 0.5851], ["S", "2b", 0, 0.875, 0.5], ["S", "4c", 0.1322, 0.5672, 0.7286], ["S", "4c", 0.1602, 0.3589, 0.2116], ["S", "4c", 0.1915, 0.221, 0.6732]], "relaxed_in": "r²SCAN+rVV10", "starting_structure": "a calculated one from the Materials Project"}, "values": {"infrared_active_lines": 30, "strongest_line_cm-1": 598, "its_intensity_km_per_mol": 961, "total_intensity_km_per_mol": 4459, "highest_polar_longitudinal_frequency_cm-1": 632, "lines": [{"frequency_cm-1": 24, "symmetry": "B (⊥ b)", "relative_intensity": 1, "raman_active": true, "kinetic_energy": "S 60%, Rb 34%"}, {"frequency_cm-1": 43, "symmetry": "A (∥ b)", "relative_intensity": 2, "raman_active": true, "kinetic_energy": "Rb 79%"}, {"frequency_cm-1": 62, "symmetry": "B (⊥ b)", "relative_intensity": 0, "raman_active": true, "kinetic_energy": "Rb 54%, S 33%"}, {"frequency_cm-1": 79, "symmetry": "B (⊥ b)", "relative_intensity": 9, "raman_active": true, "kinetic_energy": "S 74%, Rb 25%"}, {"frequency_cm-1": 109, "symmetry": "B (⊥ b)", "relative_intensity": 4, "raman_active": true, "kinetic_energy": "S 54%, Rb 42%"}, {"frequency_cm-1": 113, "symmetry": "A (∥ b)", "relative_intensity": 0, "raman_active": true, "kinetic_energy": "S 90%", "motion": "bends P₂S₇ groups"}, {"frequency_cm-1": 121, "symmetry": "B (⊥ b)", "relative_intensity": 14, "raman_active": true, "kinetic_energy": "S 55%, V 24%, P 18%"}, {"frequency_cm-1": 123, "symmetry": "A (∥ b)", "relative_intensity": 0, "raman_active": true, "kinetic_energy": "S 86%", "motion": "bends P₂S₇ groups"}, {"frequency_cm-1": 163, "symmetry": "B (⊥ b)", "relative_intensity": 0, "raman_active": true, "kinetic_energy": "S 70%, V 21%", "motion": "bends P₂S₇ groups"}, {"frequency_cm-1": 165, "symmetry": "A (∥ b)", "relative_intensity": 0, "raman_active": true, "kinetic_energy": "S 81%, P 19%", "motion": "bends P₂S₇ groups"}, {"frequency_cm-1": 172, "symmetry": "A (∥ b)", "relative_intensity": 10, "raman_active": true, "kinetic_energy": "S 54%, V 33%", "motion": "bends P₂S₇ groups"}, {"frequency_cm-1": 198, "symmetry": "B (⊥ b)", "relative_intensity": 13, "raman_active": true, "kinetic_energy": "S 61%, V 22%, P 16%", "motion": "bends P₂S₇ groups"}, {"frequency_cm-1": 205, "symmetry": "A (∥ b)", "relative_intensity": 0, "raman_active": true, "kinetic_energy": "S 86%", "motion": "bends P₂S₇ groups"}, {"frequency_cm-1": 207, "symmetry": "B (⊥ b)", "relative_intensity": 2, "raman_active": true, "kinetic_energy": "S 94%", "motion": "bends P₂S₇ groups"}, {"frequency_cm-1": 227, "symmetry": "A (∥ b)", "relative_intensity": 0, "raman_active": true, "kinetic_energy": "S 96%", "motion": "bends P₂S₇ groups"}, {"frequency_cm-1": 246, "symmetry": "B (⊥ b)", "relative_intensity": 26, "raman_active": true, "kinetic_energy": "S 66%, P 26%", "motion": "bends P₂S₇ groups"}, {"frequency_cm-1": 251, "symmetry": "B (⊥ b)", "relative_intensity": 4, "raman_active": true, "kinetic_energy": "S 53%, V 33%", "motion": "bends P₂S₇ groups"}, {"frequency_cm-1": 254, "symmetry": "A (∥ b)", "relative_intensity": 31, "raman_active": true, "kinetic_energy": "S 58%, V 34%", "motion": "bends P₂S₇ groups"}, {"frequency_cm-1": 267, "symmetry": "B (⊥ b)", "relative_intensity": 60, "raman_active": true, "kinetic_energy": "S 83%", "motion": "bends P₂S₇ groups"}, {"frequency_cm-1": 302, "symmetry": "A (∥ b)", "relative_intensity": 10, "raman_active": true, "kinetic_energy": "S 83%", "motion": "bends P₂S₇ groups"}, {"frequency_cm-1": 307, "symmetry": "A (∥ b)", "relative_intensity": 0, "raman_active": true, "kinetic_energy": "S 86%", "motion": "bends P₂S₇ groups"}, {"frequency_cm-1": 330, "symmetry": "B (⊥ b)", "relative_intensity": 3, "raman_active": true, "kinetic_energy": "S 64%, V 36%", "motion": "stretches V–S"}, {"frequency_cm-1": 390, "symmetry": "B (⊥ b)", "relative_intensity": 38, "raman_active": true, "kinetic_energy": "S 74%, P 25%", "motion": "stretches P–S antisymmetrically"}, {"frequency_cm-1": 402, "symmetry": "A (∥ b)", "relative_intensity": 0, "raman_active": true, "kinetic_energy": "S 89%", "motion": "stretches P–S symmetrically"}, {"frequency_cm-1": 457, "symmetry": "B (⊥ b)", "relative_intensity": 26, "raman_active": true, "kinetic_energy": "S 75%, P 25%", "motion": "stretches P–S"}, {"frequency_cm-1": 524, "symmetry": "A (∥ b)", "relative_intensity": 11, "raman_active": true, "kinetic_energy": "P 54%, S 46%", "motion": "stretches P–S symmetrically"}, {"frequency_cm-1": 581, "symmetry": "A (∥ b)", "relative_intensity": 1, "raman_active": true, "kinetic_energy": "P 59%, S 40%", "motion": "stretches P–S antisymmetrically"}, {"frequency_cm-1": 586, "symmetry": "B (⊥ b)", "relative_intensity": 60, "raman_active": true, "kinetic_energy": "P 59%, S 39%", "motion": "stretches P–S antisymmetrically"}, {"frequency_cm-1": 598, "symmetry": "A (∥ b)", "relative_intensity": 100, "raman_active": true, "kinetic_energy": "P 63%, S 37%", "motion": "stretches P–S antisymmetrically"}, {"frequency_cm-1": 599, "symmetry": "B (⊥ b)", "relative_intensity": 37, "raman_active": true, "kinetic_energy": "P 58%, S 39%", "motion": "stretches P–S antisymmetrically"}]}, "ground_state": {"method": "r²SCAN+rVV10", "program": "dft", "energy_above_hull_meV_per_atom": 0, "magnetic_order": "antiferromagnetic"}, "notes_on_the_results": {"notes": ["The Born charges, as means over directions and each element's atoms, are 1.38 for Rb, 2.85 for V, 2.86 for P and −1.42 for S. A line's dipole needn't follow from the mean Born charges, since their principal values run from 1.01 to 4.34 for V, from 1.13 to 4.74 for P and from −2.98 to −0.45 for S."]}, "run_times": {"this_property": ["r²SCAN+rVV10 finite-difference Γ-point phonons with their ground state, 2 runs (22 atoms, spin-polarised): 12 min (54 k-points) and 36 min (168 k-points) on 16 vCPUs (AMD EPYC).", "r²SCAN+rVV10 single point with Berry-phase polarisation, 34 runs (22 atoms, 120 k-points, spin-polarised): 36 to 90 s each on 16 vCPUs, summing to 39 min.", "HSE06 single point (22 atoms, 20 k-points, spin-polarised): 56 s on 16 vCPUs (AMD EPYC).", "HSE06 DFPT permittivity and Born charges with their ground state (22 atoms, 20 k-points, further k-points of its own for the field's response, spin-polarised): 10 min on 32 vCPUs (AMD EPYC).", "Together these used 29 vCPU-hours."]}}